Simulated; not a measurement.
{"formula": "CeZnIn", "space_group": "P6_3/mmc", "property": "surface energy and work function", "of": {"face": "(1 0 -1 0)", "termination": "ZnIn, with 2 Ce at 1.37 Å beneath it as cut"}, "method": {"name": "r²SCAN on a slab", "program": "dft", "known_error": "In our r²SCAN tests on four faces of Fe and Ni, work functions were 0.25 to 1.0 eV too low, and Fe's mean surface energy matched measurement; other magnets' are untested."}, "notes": ["The slab was started in the crystal's magnetic order, and no other was tried at the face.", "Its f electrons can settle in other orbitals than the crystal's, which isn't checked directly. In our tests that moved a metal's surface energy by about 0.1 J/m², and made an oxide's far too high.", "The surface stress is rough: in our test on one face of a metal, it went from 0.8 to 1.9 N/m with the mesh and the thickness.", "The moments are sizes, for each element's outermost atoms, however deep those lie. Each is within a sphere whose radius is about 0.4 of its atom's shortest bond, so a change in that bond at the face changes the value by that alone.", "The cut breaks 11.0 Ce–In (3.34 Å), 11.0 Ce–Zn (3.34 Å) and 11.0 Zn–In (2.74 Å) bonds per nm², for the two new faces together.", "The slab is bare and stoichiometric. A learned potential (PET-OMat) chose its cut and starting positions, from which r²SCAN relaxed it, with its middle held. A reconstruction may have been missed, and no other thickness was tried.", "The remaining notes are on the crystal's structure and ground state.", "A real form can lie above another if it is made at high pressure or temperature. DFT can also misrank two forms, as r²SCAN puts rutile above anatase, and hcp Co above bcc.", "r²SCAN leaves the 4f electron of trivalent Ce at the Fermi level, which can make an insulator a metal. A partly filled 4f shell has several states in r²SCAN, and a calculation can end in one that is up to 0.1 eV per atom above the lowest.", "r²SCAN can give a metal moments that are too large, or that the real one lacks, and can choose the wrong order."], "caution": "Some of these results are doubtful; see the notes after them.", "structure": {"cell": {"a": 4.74, "c": 7.672}, "sites": [["Ce", "2a", 0, 0, 0], ["Zn", "2c", "1/3", "2/3", 0.25], ["In", "2d", "1/3", "2/3", 0.75]], "relaxed_in": "r²SCAN", "starting_structure": "a calculated one from the Materials Project", "slab": {"atoms": 24, "thickness_A": 16.4, "surface_cell": {"a": 4.74, "b": 7.67, "gamma": 90.0}}}, "values": {"surface_energy_J_per_m2": 1.37, "work_function_eV": 4.47, "tensile_surface_stress_averaged_over_directions_N_per_m": 1.7, "outer_atoms_move_out_from_slab_middle_A": {"Zn": 0.01, "In": 0.11}, "moment_within_spheres_of_topmost_atoms_μB": {"Ce": 1.23}, "their_moment_within_spheres_in_the_crystal_μB": {"Ce": 1.13}}, "ground_state": {"method": "r²SCAN", "program": "dft", "energy_above_hull_meV_per_atom": 37, "magnetic_order": "antiferromagnetic"}, "notes_on_the_results": {"notes": ["Those differ slightly, which adds to the error of any difference between the runs, and can by itself fail a check.", "The final run lies 0.05 J/m² above the end of the relaxation, so it may be in another state of its spins or orbitals, in which the atoms weren't relaxed.", "The final run leaves forces of up to 0.09 eV/Å, so the moves are rough.", "Another cut of this face gives 1.27 J/m².", "The remaining notes are on the crystal's structure and ground state.", "The crystal lies 37 meV per atom above another structure of this formula, one from OQMD in space group P6_3mc."]}, "run_times": {"this_property": ["The learned potential PET-OMat, first guess at the structure, which DFT may not use (12 atoms): 8 s on 4 vCPUs (Intel Xeon).", "The learned potential PET-OMat, screening and relaxations of candidate slabs, 3 runs (at most 96 atoms): from 66 s (1 face) to 5.5 min (13 faces) on 16 vCPUs (AMD EPYC), summing to 7.8 min.", "r²SCAN relaxation in a fixed cell, with its SCF unconverged, 6 runs (spin-polarised, cell with vacuum): from 12 min (24 atoms, 40 k-points) to 1.9 h (48 atoms, 24 k-points) on 16 vCPUs (AMD EPYC), summing to 4.4 h.", "r²SCAN relaxation in a fixed cell, 4 runs (24 atoms, spin-polarised, cell with vacuum): from 45 min (40 k-points, 4 steps) to 99 min (40 k-points, 7 steps) on 32 vCPUs (AMD EPYC), summing to 4.5 h.", "r²SCAN single point, with its SCF unconverged, 4 runs (24 atoms, spin-polarised, cell with vacuum): from 32 min (60 k-points) to 56 min (96 k-points) on 16 vCPUs (AMD EPYC), summing to 2.8 h.", "r²SCAN single point, 4 runs (24 atoms, spin-polarised, cell with vacuum): from 41 min (96 k-points) to 2.3 h (84 k-points) on 32 vCPUs, summing to 5.5 h.", "r²SCAN single point, 3 runs (12 atoms, spin-polarised): from 37 s (756 k-points) to 62 s (720 k-points) on 16 vCPUs (AMD EPYC), summing to 2.4 min.", "r²SCAN relaxation in a fixed cell, out of memory (48 atoms, 24 k-points, spin-polarised, cell with vacuum): 3 s on 32 vCPUs (AMD EPYC).", "Together these used 438 vCPU-hours.", "These runs were for 5 cuts of its faces together."]}}